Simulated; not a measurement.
{"material": "monolayer GaS on TaSe₂", "family": "contacts to monolayer semiconductors", "design": {"channel": "GaS", "contact": "TaSe2", "face": null}, "system": "monolayer GaS on TaSe₂", "channel": "GaS", "contact": "TaSe₂", "contact_structure": "2H", "contact_face": "(0001)", "method": "One unstrained sheet on a slab of the contact, relaxed in r²SCAN+rVV10 by our DFT code, with 0.1 eV of Gaussian smearing, from a structure that the learned potential PET-MAD had chosen and relaxed. The free sheet's HSE06 band edges, with spin–orbit shifts from r²SCAN in VASP, are placed by the electrostatic potential at the sheet's innermost atoms. The values are the cells' weighted mean.", "check_against_measurements": {"summary": "Against published spectra of 18 monolayers on clean conductors (such as those of Bruix et al.), hole barriers were 0.20 eV off (root mean square, and 0.64 at worst), and the change from one channel to another 0.13 eV off, while three monolayer transistors' electron barriers (Xing et al. and Liu et al.) were 0.16 to 0.63 eV under the calculated ones. The change from one contact to another is much less sure: in those spectra it was 0.23 eV off, no better than predicting no change (0.20), and in devices, mostly of thicker flakes that were calculated as one sheet, it was 0.34 eV off against 0.42, a gain that rests on one laboratory's series, with only 5 of 14 large calculated changes measured at half their size or more. One more measured contact gave no result, as its relaxation didn't settle. A later comparison, with one spectrum each of MoSSe, WSSe, PtTe₂, phosphorene, arsenene and PbI₂ (such as that of Sakano et al.), was worse: their hole barriers were 0.38 eV off (0.73 for phosphorene), and a change of channel 0.41 eV, against 0.73 for predicting none. Beyond those, only the dichalcogenides of Mo and W, PtSe₂, InSe and GaSe were compared. The other properties, the metallic compounds and most of the other contacts weren't.", "properties": {"electron barrier": {"bar": "missed, with an error of 0.23 eV in a change of contact in spectra, against 0.20 for predicting no change, though it met the bar in devices and, over all the spectra, for a change of channel", "least_change_taken_as_resolved": "0.45 eV"}, "hole barrier": {"bar": "missed, with an error of 0.23 eV in a change of contact in spectra, against 0.20 for predicting no change, though it met the bar in devices and, over all the spectra, for a change of channel", "least_change_taken_as_resolved": "0.45 eV"}}, "failed": {"a barrier's change between two contacts, against spectra": "an error in a change of 0.23 eV, against a bar of 0.40 and 0.20 for predicting no change, though it beat that against devices"}}, "limits": "This is an ideal, clean and static contact to an undoped sheet, unlike a metal that is evaporated straight onto one. The free sheet's edges are moved rigidly, which leaves out the contact's screening of the gap and the mixing of their states. Barriers read from transistors can be far lower. Only pure Fe, Co and Ni have spin, and no charge density wave is looked for. The sheet can shift one thin slab's work function by up to about 0.3 eV.", "definitions": "The electron barrier is the sheet's conduction edge less the Fermi level, and the hole barrier the Fermi level less its valence edge. The spacing is between the two facing planes of atoms. The work of separation parts the two without letting either relax.", "free_sheet": {"structure": "GaSe type", "lattice_A": [3.576, 3.576], "ionisation_energy_eV": 6.808, "electron_affinity_eV": 3.534}, "values": {"electron_barrier_eV": 1.898, "hole_barrier_eV": 1.376, "work_function_of_slab_underside_eV": 5.612, "vacuum_level_change_on_adding_sheet_eV": -0.179, "rigid_work_of_separation_J_per_m2": 0.251, "spacing_between_outer_planes_A": 3.398}, "cells": [{"contact_thickness": "2 layers", "contact_strains": [-0.0046, -0.0046], "area_A2": 132.89, "weight": 0.887, "values": {"electron_barrier_eV": 1.879, "hole_barrier_eV": 1.395, "work_function_of_slab_underside_eV": 5.598, "vacuum_level_change_on_adding_sheet_eV": -0.185, "rigid_work_of_separation_J_per_m2": 0.247, "spacing_between_outer_planes_A": 3.428}, "largest_force_eV_per_A": 0.039, "structure_from_learned_potential": {"cell_A": [[0.0, 12.387, 0.0], [-10.728, -6.194, 0.0], [0.0, 0.0, 31.961]], "symbols": ["Ga", "Ga", "S", "S", "Ga", "Ga", "S", "S", "Ga", "Ga", "S", "S", "Ga", "Ga", "S", "S", "Ga", "Ga", "S", "S", "Ga", "Ga", "S", "S", "Ga", "Ga", "S", "S", "Ga", "Ga", "S", "S", "Ga", "Ga", "S", "S", "Ga", "Ga", "S", "S", "Ga", "Ga", "S", "S", "Ga", "Ga", "S", "S", "Se", "Se", "Se", "Se", "Se", "Se", "Se", "Se", "Se", "Se", "Se", "Se", "Se", "Ta", "Ta", "Ta", "Ta", "Ta", "Ta", "Ta", "Ta", "Ta", "Ta", "Ta", "Ta", "Ta", "Se", "Se", "Se", "Se", "Se", "Se", "Se", "Se", "Se", "Se", "Se", "Se", "Se", "Se", "Se", "Se", "Se", "Se", "Se", "Se", "Se", "Se", "Se", "Se", "Se", "Se", "Ta", "Ta", "Ta", "Ta", "Ta", "Ta", "Ta", "Ta", "Ta", "Ta", "Ta", "Ta", "Ta", "Se", "Se", "Se", "Se", "Se", "Se", "Se", "Se", "Se", "Se", "Se", "Se", "Se"], "positions_A": [[-13.154, 3.05, 23.872], [-13.156, 3.057, 21.423], [-13.157, 5.114, 24.959], [-13.16, 5.122, 20.342], [-9.585, 3.05, 23.874], [-9.591, 3.051, 21.423], [-9.582, 5.113, 24.961], [-9.58, 5.112, 20.34], [-11.368, 6.14, 23.873], [-11.368, 6.141, 21.422], [-11.376, 8.208, 24.955], [-11.366, 8.203, 20.348], [-13.158, 9.24, 23.864], [-13.16, 9.242, 21.412], [-13.16, 11.305, 24.949], [-13.16, 11.305, 20.334], [-7.795, 6.14, 23.874], [-7.792, 6.136, 21.426], [-7.793, 8.207, 24.958], [-7.787, 8.21, 20.37], [-9.584, 9.238, 23.881], [-9.584, 9.234, 21.435], [-9.587, 11.307, 24.958], [-9.59, 11.3, 20.368], [-11.373, 12.341, 23.872], [-11.383, 12.342, 21.423], [-11.371, 14.404, 24.959], [-11.378, 14.406, 20.341], [-4.216, 6.144, 23.863], [-4.219, 6.148, 21.412], [-4.213, 8.206, 24.954], [-4.217, 8.223, 20.35], [-6.002, 9.241, 23.882], [-6.0, 9.249, 21.437], [-6.003, 11.31, 24.958], [-6.015, 11.317, 20.37], [-7.796, 12.342, 23.883], [-7.806, 12.344, 21.438], [-7.794, 14.41, 24.957], [-7.808, 14.402, 20.351], [-4.214, 12.34, 23.874], [-4.215, 12.349, 21.426], [-4.218, 14.408, 24.951], [-4.226, 14.407, 20.336], [-6.007, 15.436, 23.867], [-6.012, 15.438, 21.415], [-6.002, 17.501, 24.951], [-6.006, 17.503, 20.336], [-0.056, -0.119, 16.903], [-0.876, 3.223, 16.89], [-3.35, 0.823, 16.894], [-5.826, -1.566, 16.872], [-8.311, -3.929, 16.873], [-1.698, 6.547, 16.897], [-4.175, 4.162, 16.896], [-6.638, 1.775, 16.888], [-9.115, -0.595, 16.875], [-2.529, 9.87, 16.9], [-5.014, 7.488, 16.884], [-7.482, 5.118, 16.896], [-9.944, 2.734, 16.901], [-1.427, 1.302, 15.228], [-2.254, 4.644, 15.224], [-4.723, 2.258, 15.222], [-7.196, -0.123, 15.21], [-9.686, -2.502, 15.211], [-3.078, 7.971, 15.228], [-5.556, 5.579, 15.222], [-8.025, 3.21, 15.228], [-10.506, 0.834, 15.225], [-3.892, -1.085, 15.223], [-6.378, -3.467, 15.21], [-8.864, 6.537, 15.224], [-0.601, 10.355, 15.237], [-0.057, -0.128, 13.566], [-0.883, 3.211, 13.56], [-3.348, 0.827, 13.563], [-5.821, -1.555, 13.554], [-8.309, -3.94, 13.556], [-1.703, 6.549, 13.562], [-4.175, 4.163, 13.559], [-6.649, 1.786, 13.557], [-9.13, -0.594, 13.554], [-2.521, 9.877, 13.565], [-5.0, 7.491, 13.559], [-7.482, 5.114, 13.562], [-9.954, 2.738, 13.566], [-1.926, -0.476, 10.329], [-2.751, 2.859, 10.329], [-5.226, 0.476, 10.329], [-7.702, -1.906, 10.329], [-10.178, -4.288, 10.329], [-3.576, 6.194, 10.329], [-6.052, 3.812, 10.329], [-8.527, 1.429, 10.329], [-0.275, 5.241, 10.329], [-4.401, 9.529, 10.329], [-6.877, 7.147, 10.329], [-9.352, 4.764, 10.329], [-1.1, 8.576, 10.329], [-1.375, 1.429, 8.672], [-2.201, 4.764, 8.672], [-4.676, 2.382, 8.672], [-7.152, 0.0, 8.672], [-9.628, -2.382, 8.672], [-3.026, 8.099, 8.672], [-5.501, 5.717, 8.672], [-7.977, 3.335, 8.672], [-10.453, 0.953, 8.672], [-3.851, -0.953, 8.672], [-6.327, -3.335, 8.672], [-8.802, 6.67, 8.672], [-0.55, 10.482, 8.672], [-1.926, -0.476, 7.0], [-2.751, 2.859, 7.0], [-5.226, 0.476, 7.0], [-7.702, -1.906, 7.0], [-10.178, -4.288, 7.0], [-3.576, 6.194, 7.0], [-6.052, 3.812, 7.0], [-8.527, 1.429, 7.0], [-0.275, 5.241, 7.0], [-4.401, 9.529, 7.0], [-6.877, 7.147, 7.0], [-9.352, 4.764, 7.0], [-1.1, 8.576, 7.0]]}, "structure_after_dft": {"cell_A": [[0.0, 12.387, 0.0], [-10.728, -6.194, 0.0], [0.0, 0.0, 31.961]], "symbols": ["Ga", "Ga", "S", "S", "Ga", "Ga", "S", "S", "Ga", "Ga", "S", "S", "Ga", "Ga", "S", "S", "Ga", "Ga", "S", "S", "Ga", "Ga", "S", "S", "Ga", "Ga", "S", "S", "Ga", "Ga", "S", "S", "Ga", "Ga", "S", "S", "Ga", "Ga", "S", "S", "Ga", "Ga", "S", "S", "Ga", "Ga", "S", "S", "Se", "Se", "Se", "Se", "Se", "Se", "Se", "Se", "Se", "Se", "Se", "Se", "Se", "Ta", "Ta", "Ta", "Ta", "Ta", "Ta", "Ta", "Ta", "Ta", "Ta", "Ta", "Ta", "Ta", "Se", "Se", "Se", "Se", "Se", "Se", "Se", "Se", "Se", "Se", "Se", "Se", "Se", "Se", "Se", "Se", "Se", "Se", "Se", "Se", "Se", "Se", "Se", "Se", "Se", "Se", "Ta", "Ta", "Ta", "Ta", "Ta", "Ta", "Ta", "Ta", "Ta", "Ta", "Ta", "Ta", "Ta", "Se", "Se", "Se", "Se", "Se", "Se", "Se", "Se", "Se", "Se", "Se", "Se", "Se"], "positions_A": [[-13.16, 3.044, 23.809], [-13.157, 3.049, 21.371], [-13.164, 5.107, 24.887], [-13.165, 5.114, 20.293], [-9.592, 3.041, 23.807], [-9.595, 3.039, 21.368], [-9.589, 5.103, 24.887], [-9.584, 5.1, 20.288], [-11.375, 6.133, 23.808], [-11.372, 6.131, 21.37], [-11.382, 8.199, 24.881], [-11.374, 8.191, 20.296], [-13.165, 9.233, 23.799], [-13.166, 9.233, 21.359], [-13.165, 11.296, 24.878], [-13.163, 11.295, 20.281], [-7.8, 6.131, 23.81], [-7.797, 6.125, 21.373], [-7.801, 8.197, 24.886], [-7.791, 8.196, 20.319], [-9.59, 9.23, 23.814], [-9.591, 9.225, 21.379], [-9.595, 11.297, 24.885], [-9.595, 11.287, 20.308], [-11.38, 12.332, 23.805], [-11.384, 12.331, 21.366], [-11.376, 14.394, 24.884], [-11.38, 14.396, 20.287], [-4.222, 6.137, 23.802], [-4.219, 6.136, 21.363], [-4.218, 8.199, 24.883], [-4.218, 8.212, 20.306], [-6.01, 9.234, 23.82], [-6.007, 9.234, 21.388], [-6.013, 11.303, 24.885], [-6.02, 11.304, 20.326], [-7.807, 12.334, 23.816], [-7.814, 12.335, 21.382], [-7.802, 14.4, 24.884], [-7.813, 14.392, 20.295], [-4.222, 12.335, 23.812], [-4.221, 12.34, 21.375], [-4.226, 14.401, 24.879], [-4.233, 14.399, 20.289], [-6.016, 15.429, 23.802], [-6.02, 15.428, 21.363], [-6.008, 17.492, 24.88], [-6.008, 17.494, 20.289], [-0.026, 0.036, 16.923], [-0.831, 3.341, 16.931], [-3.279, 0.955, 16.934], [-5.74, -1.455, 16.827], [-8.266, -3.784, 16.814], [-1.661, 6.635, 16.909], [-4.119, 4.283, 16.885], [-6.582, 1.954, 16.844], [-9.013, -0.468, 16.818], [-2.473, 9.988, 16.835], [-4.957, 7.617, 16.847], [-7.42, 5.292, 16.882], [-9.91, 2.829, 16.859], [-1.402, 1.479, 15.208], [-2.169, 4.711, 15.206], [-4.586, 2.35, 15.203], [-7.052, 0.039, 15.184], [-9.746, -2.383, 15.19], [-2.982, 8.065, 15.203], [-5.452, 5.67, 15.201], [-8.021, 3.437, 15.213], [-10.523, 0.888, 15.209], [-3.796, -0.837, 15.196], [-6.335, -3.362, 15.173], [-8.892, 6.624, 15.203], [-0.495, 10.572, 15.219], [-0.029, 0.023, 13.505], [-0.841, 3.33, 13.478], [-3.278, 0.962, 13.478], [-5.737, -1.443, 13.532], [-8.272, -3.8, 13.554], [-1.658, 6.635, 13.512], [-4.117, 4.284, 13.532], [-6.592, 1.968, 13.56], [-9.031, -0.467, 13.567], [-2.462, 9.993, 13.581], [-4.938, 7.611, 13.537], [-7.419, 5.284, 13.536], [-9.914, 2.832, 13.578], [-1.926, -0.476, 10.422], [-2.751, 2.859, 10.422], [-5.226, 0.476, 10.422], [-7.702, -1.906, 10.422], [-10.178, -4.288, 10.422], [-3.576, 6.194, 10.422], [-6.052, 3.812, 10.422], [-8.527, 1.429, 10.422], [-0.275, 5.241, 10.422], [-4.401, 9.529, 10.422], [-6.877, 7.147, 10.422], [-9.352, 4.764, 10.422], [-1.1, 8.576, 10.422], [-1.375, 1.429, 8.762], [-2.201, 4.764, 8.762], [-4.676, 2.382, 8.762], [-7.152, 0.0, 8.762], [-9.628, -2.382, 8.762], [-3.026, 8.099, 8.762], [-5.501, 5.717, 8.762], [-7.977, 3.335, 8.762], [-10.453, 0.953, 8.762], [-3.851, -0.953, 8.762], [-6.327, -3.335, 8.762], [-8.802, 6.67, 8.762], [-0.55, 10.482, 8.762], [-1.926, -0.476, 7.091], [-2.751, 2.859, 7.091], [-5.226, 0.476, 7.091], [-7.702, -1.906, 7.091], [-10.178, -4.288, 7.091], [-3.576, 6.194, 7.091], [-6.052, 3.812, 7.091], [-8.527, 1.429, 7.091], [-0.275, 5.241, 7.091], [-4.401, 9.529, 7.091], [-6.877, 7.147, 7.091], [-9.352, 4.764, 7.091], [-1.1, 8.576, 7.091]]}}, {"contact_thickness": "2 layers", "contact_strains": [0.036, 0.036], "area_A2": 11.07, "weight": 0.113, "values": {"electron_barrier_eV": 2.047, "hole_barrier_eV": 1.227, "work_function_of_slab_underside_eV": 5.716, "vacuum_level_change_on_adding_sheet_eV": -0.133, "rigid_work_of_separation_J_per_m2": 0.289, "spacing_between_outer_planes_A": 3.161}, "largest_force_eV_per_A": 0.006, "structure_from_learned_potential": {"cell_A": [[3.576, 0.0, 0.0], [-1.788, 3.097, 0.0], [0.0, 0.0, 31.52]], "symbols": ["Ga", "Ga", "S", "S", "Se", "Ta", "Se", "Se", "Ta", "Se"], "positions_A": [[1.789, 3.121, 23.437], [1.782, 3.122, 20.987], [1.788, 5.187, 24.52], [1.781, 5.187, 19.912], [-0.012, 0.015, 16.672], [1.776, 1.045, 15.05], [-0.013, 0.011, 13.433], [0.0, 2.065, 10.239], [1.788, 1.032, 8.629], [0.0, 2.065, 7.0]]}, "structure_after_dft": {"cell_A": [[3.576, 0.0, 0.0], [-1.788, 3.097, 0.0], [0.0, 0.0, 31.52]], "symbols": ["Ga", "Ga", "S", "S", "Se", "Ta", "Se", "Se", "Ta", "Se"], "positions_A": [[1.782, 3.117, 23.348], [1.783, 3.116, 20.912], [1.782, 5.181, 24.422], [1.783, 5.18, 19.839], [-0.004, 0.01, 16.678], [1.784, 1.042, 15.054], [-0.003, 0.01, 13.432], [0.0, 2.065, 10.353], [1.788, 1.032, 8.736], [0.0, 2.065, 7.106]]}}], "notes_on_the_results": {"notes": ["in the first cell, the contact's top layer has distorted, by up to 0.12 Å, as in a charge density wave that fits this cell or by the sheet's pull, while the slab's bottom was held flat, so the barriers and the step in the vacuum level include any change that this makes in the contact"]}, "run_times": ["starting structure from the learned potential PET-MAD, 2 runs (10 to 126 atoms): 16 to 48 s each on 16 vCPUs (AMD EPYC).", "r²SCAN+rVV10 relaxation in our DFT code, 2 runs (126 atoms): 2,699 to 5,734 s each on 60 vCPUs (Intel Xeon).", "r²SCAN+rVV10 single point in our DFT code (126 atoms): 257 s on 60 vCPUs (AMD EPYC).", "r²SCAN+rVV10 single points on the whole and its two parts in our DFT code (126 atoms): 268 s on 60 vCPUs (AMD EPYC).", "r²SCAN+rVV10 relaxation in our DFT code (10 atoms): 33 s on 16 vCPUs (AMD EPYC).", "r²SCAN+rVV10 single point in our DFT code (10 atoms): 18 s on 16 vCPUs (AMD EPYC).", "r²SCAN+rVV10 single points on the whole and its two parts in our DFT code (10 atoms): 17 s on 16 vCPUs (AMD EPYC)."]}